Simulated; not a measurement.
{"material": "Ni₂B on AlGaN₂(000-1)", "family": "contacts to nitride semiconductors", "design": {"semiconductor": "AlGaN2", "face": "(000-1)", "contact": "Ni2B"}, "name": "Ni₂B on AlGaN₂(000-1)", "semiconductor": "AlGaN2", "semiconductor_face": "(000-1)", "contact": "Ni2B", "contact_structure": "relaxed from COD 1511265", "contact_space_group": "I4/mcm", "spin": "none, so any magnetic order is left out", "terminating_element": null, "segregated_element": null, "method": "Periodic cells of alternating semiconductor and contact, each with two interfaces and its own orientation of the contact, which takes the strain. The learned potential PET-MAD chose each cell's endings and arrangement. Our DFT code then relaxed all but the semiconductor's middle in r²SCAN (PAW, 480 eV). A barrier joins r²SCAN's Fermi level to the bulk's HSE06 band edges through the electrostatic potential in that middle, with spin–orbit coupling in the valence edge. It is the named face's, and the interface energy is the mean of that face's and the opposite one's. The interface energy is against the bulk semiconductor and the strained contact, whose strain energy is the learned potential's, at the chemical potentials given, which are in the middle of any range that is left free, and against the pure element for any added atoms. That with no reservoir has each cell at the potentials that favour it least, of those that the two crystals allow with the difference between the two mixed elements held as given. A relaxation has settled once its forces are under 0.12 eV/Å and the next step promises under 0.03 eV, or once they are under 0.35 eV/Å and two steps have gained under 0.03 eV.", "check_against_measurements": {"summary": "This method failed its comparison with measurements on such contacts. Against published electron barriers of 13 contacts on GaN and AlN, it was 1.16 eV off (root mean square), though studies of n-type and p-type layers differ by more than that among themselves. Within one study, the difference between two contacts was 1.00 eV off, which is worse than the 0.42 eV of predicting none. AlGaN₂, BN, most compounds and interface energies are unchecked. That comparison came before the search was made to favour stoichiometric faces, and a rerun of most of its cases was still worse than predicting none. The calculated gaps of GaN and AlN are 3.15 and 5.61 eV, against a measured 3.43 (Liu et al., MRS Proceedings) and 6.02 (Physical Review B 82, 075208, 2010). So these values are this method's, and aren't known to be a real contact's.", "properties": {}}, "notes": ["across this face the ordered alloy is a stack of pure planes, and each face is tried with only three of its four endings, so which parent compound's layer the contact meets, and a surplus of up to a plane, needn't be a preference", "on this polar face the barrier is rough, as the potential's slope in the semiconductor's middle is followed in a straight line to the face", "every interface is clean and at 0 K; the search lets the outer 3 to 4 Å of each crystal mix, which for a reactive metal can take up most or all of the contact, as that may be only 11 Å thick", "the search is short and can miss the lowest arrangement, and the barriers have no image lowering or band bending", "the k-mesh is shifted to leave out the zone's centre, so states at a band's very edge aren't sampled; a negative barrier means that the Fermi level lies in the band, and its size is rough", "VASP supplied the band edges' small steps from the k-mesh to the true extrema, and the spin–orbit shift", "the two mixed elements' chemical potentials differ as the energies of formation of AlN and GaN do, or as nearly as the contact allows", "in choosing the cells, any more or less N than a stoichiometric face has was priced at whichever end of the semiconductor's range of chemical potentials favours it least", "AlGaN₂ is an ordered crystal, which stands for the alloy with equal parts", "the search could add or remove outer atoms, so the element that meets the contact needn't be the one that usually ends this face"], "electron_barrier_eV": 1.67, "hole_barrier_eV": 2.52, "hse06_band_gap_eV": 4.18, "interface_energy_J_per_m2": 2.47, "interface_energy_with_no_reservoir_J_per_m2": 2.53, "values_are": "means over the cells", "cells_without_a_result": 0, "barrier_standard_error_eV": 0.22, "barrier_standard_error_is": "from these cells' scatter", "chemical_potentials_against_the_elements_eV": {"Al": -2.6, "Ga": -0.65, "N": -0.65, "Ni": -0.22, "B": -0.43}, "cells": [{"contact_face": "(112)", "contact_strains_percent": [3.4, 2.2], "area_angstrom2": 60.0, "formula": "Al35B28Ga28N63Ni54", "electron_barrier_eV": 1.37, "hole_barrier_eV": 2.81, "interface_energy_J_per_m2": 2.35, "rough_electron_barrier_at_the_opposite_face_eV": 1.73, "k_mesh": [4, 4, 1], "largest_force_eV_per_angstrom": 0.03, "relaxation_settled": true, "thickest_mixed_layer_angstrom": 0.0, "contact_atoms": 82, "contact_atoms_over_3.6_angstrom_from_the_semiconductors": 50, "structure_from_the_learned_potential": {"lattice_angstrom": [[6.291, 5.448, 0.0], [-7.864, 2.724, 0.0], [1.139, -2.714, 35.367]], "species": ["Ni", "Ni", "Ni", "B", "Ni", "B", "B", "B", "Ni", "Ni", "Ni", "Ni", "B", "B", "B", "B", "Ni", "Ni", "Ni", "Ni", "Ni", "Ni", "Ni", "Al", "Al", "Al", "Al", "Al", "Al", "Al", "N", "N", "N", "N", "N", "N", "N", "Ga", "Ga", "Ga", "Ga", "Ga", "Ga", "Ga", "N", "N", "N", "N", "N", "N", "N", "Al", "Al", "Al", "Al", "Al", "Al", "Al", "N", "N", "N", "N", "N", "N", "N", "Ga", "Ga", "Ga", "Ga", "Ga", "Ga", "Ga", "N", "N", "N", "N", "N", "N", "N", "Al", "Al", "Al", "Al", "Al", "Al", "Al", "N", "N", "N", "N", "N", "N", "N", "Ga", "Ga", "Ga", "Ga", "Ga", "Ga", "Ga", "N", "N", "N", "N", "N", "N", "N", "Al", "Al", "Al", "Al", "Al", "Al", "Al", "N", "N", "N", "N", "N", "N", "N", "Ga", "Ga", "Ga", "Ga", "Ga", "Ga", "Ga", "N", "N", "N", "N", "N", "N", "N", "Al", "Al", "Al", "Al", "Al", "Al", "Al", "N", "N", "N", "N", "N", "N", "N", "B", "B", "B", "B", "Ni", "Ni", "Ni", "Ni", "Ni", "Ni", "Ni", "Ni", "B", "Ni", "B", "B", "Ni", "Ni", "B", "Ni", "Ni", "Ni", "Ni", "B", "B", "Ni", "Ni", "B", "B", "Ni", "Ni", "Ni", "Ni", "Ni", "Ni", "B", "B", "Ni", "Ni", "B", "B", "Ni", "Ni", "Ni", "Ni", "Ni", "Ni", "B", "B", "Ni", "Ni", "B", "B", "Ni", "Ni", "Ni", "Ni", "Ni", "Ni"], "cartesian_positions_angstrom": [[-5.501, 3.086, -14.622], [-0.007, 6.248, -14.627], [-1.566, 1.723, -14.613], [0.608, 1.624, -14.601], [3.937, 4.921, -14.54], [-3.383, 2.967, -14.524], [1.792, 5.016, -14.546], [-2.19, 6.411, -14.498], [0.213, 3.676, -14.154], [-3.764, 5.067, -13.471], [-1.553, 8.13, -13.364], [2.403, 6.68, -13.369], [-4.42, 3.204, -12.883], [-0.433, 2.004, -12.914], [4.716, 4.166, -12.819], [0.73, 5.392, -12.864], [-2.228, 3.202, -12.834], [1.682, 1.83, -12.831], [-1.438, 5.606, -12.741], [2.493, 4.21, -12.725], [0.387, 7.374, -12.447], [-1.885, 0.668, -12.242], [0.106, 3.681, -11.921], [-1.517, 8.14, -10.634], [-3.113, 5.447, -10.624], [-4.722, 2.722, -10.487], [-1.606, 2.728, -10.47], [3.076, 5.392, -10.443], [0.003, 5.559, -10.46], [1.625, 2.701, -10.424], [-1.569, 0.882, -10.021], [-3.164, 3.65, -9.93], [3.186, 3.591, -9.897], [-1.6, 6.375, -9.9], [-6.298, 3.622, -9.887], [0.002, 3.659, -9.901], [1.589, 6.369, -9.844], [-3.155, 3.644, -7.942], [-1.586, 6.361, -7.932], [-6.298, 3.622, -7.916], [3.166, 3.614, -7.912], [1.576, 6.364, -7.886], [-1.566, 0.892, -7.946], [0.004, 3.642, -7.896], [-1.577, 2.714, -7.318], [3.157, 5.44, -7.29], [1.574, 2.724, -7.285], [6.283, 5.448, -7.281], [-0.008, 5.455, -7.276], [-4.715, 2.734, -7.269], [-3.136, 5.44, -7.265], [-4.715, 2.728, -5.369], [-3.14, 5.445, -5.367], [-1.575, 2.719, -5.388], [-0.003, 5.45, -5.37], [-0.001, 0.0, -5.373], [1.575, 2.723, -5.374], [3.151, 5.445, -5.377], [-6.292, 3.632, -4.815], [3.146, 3.63, -4.816], [-3.14, 3.628, -4.814], [-1.573, 6.358, -4.811], [-1.573, 0.909, -4.818], [-0.004, 3.629, -4.824], [1.575, 6.354, -4.82], [-6.291, 3.632, -2.846], [3.145, 3.632, -2.846], [-3.145, 3.632, -2.846], [-1.573, 6.356, -2.846], [-1.573, 0.908, -2.846], [0.0, 3.632, -2.846], [1.573, 6.356, -2.846], [-4.718, 2.724, -2.178], [-3.145, 5.448, -2.178], [-1.573, 2.724, -2.178], [0.0, 5.448, -2.178], [0.0, 0.0, -2.178], [1.573, 2.724, -2.178], [3.145, 5.448, -2.178], [-4.718, 2.724, -0.286], [-3.145, 5.448, -0.286], [-1.573, 2.724, -0.286], [0.0, 5.448, -0.286], [0.0, 0.0, -0.286], [1.573, 2.724, -0.286], [3.145, 5.448, -0.286], [-6.291, 3.632, 0.286], [3.145, 3.632, 0.286], [-3.145, 3.632, 0.286], [-1.573, 6.356, 0.286], [-1.573, 0.908, 0.286], [0.0, 3.632, 0.286], [1.573, 6.356, 0.286], [-6.291, 3.632, 2.252], [3.145, 3.632, 2.252], [-3.145, 3.632, 2.252], [-1.573, 6.356, 2.252], [-1.573, 0.908, 2.252], [0.0, 3.632, 2.252], [1.573, 6.356, 2.252], [-4.718, 2.724, 2.919], [-3.145, 5.448, 2.919], [-1.573, 2.724, 2.919], [0.0, 5.448, 2.919], [0.0, 0.0, 2.919], [1.573, 2.724, 2.919], [3.145, 5.448, 2.919], [-4.72, 2.724, 4.806], [-3.142, 5.448, 4.804], [-1.57, 2.721, 4.803], [0.001, 5.45, 4.799], [0.0, 0.002, 4.807], [1.574, 2.723, 4.801], [3.147, 5.449, 4.806], [-6.294, 3.634, 5.4], [3.144, 3.63, 5.387], [-3.143, 3.629, 5.384], [-1.568, 6.356, 5.399], [-1.572, 0.908, 5.403], [0.002, 3.636, 5.391], [1.568, 6.353, 5.395], [-3.134, 3.63, 7.325], [0.007, 3.638, 7.332], [3.14, 3.636, 7.331], [1.57, 6.348, 7.343], [-1.569, 6.362, 7.348], [-6.302, 3.635, 7.353], [-1.575, 0.906, 7.36], [-3.148, 5.444, 7.998], [-4.712, 2.724, 8.003], [3.133, 5.443, 8.021], [-1.555, 2.742, 8.028], [1.568, 2.732, 8.039], [-1.575, 8.167, 8.054], [-0.004, 5.44, 8.07], [-3.196, 5.48, 9.856], [-4.741, 2.736, 9.859], [-1.534, 2.697, 9.899], [3.175, 5.408, 9.912], [1.628, 2.734, 9.916], [-0.008, 5.436, 9.936], [-0.043, 0.057, 9.948], [-3.12, 3.641, 10.42], [-1.608, 0.936, 10.44], [-6.28, 3.606, 10.472], [1.579, 6.364, 10.478], [3.177, 3.629, 10.506], [-1.618, 6.34, 10.505], [0.013, 3.631, 10.642], [-3.152, 3.589, 11.834], [1.618, 6.56, 11.95], [-1.828, 6.177, 11.966], [0.307, 3.194, 12.049], [-2.457, 1.23, 12.135], [1.959, 1.869, 12.166], [-6.435, 2.271, 12.18], [3.789, 3.811, 12.442], [-0.093, 5.26, 12.695], [-4.252, 2.837, 13.176], [-0.274, 1.605, 13.192], [-2.485, 4.682, 13.334], [-0.705, 3.542, 13.715], [2.22, 5.761, 13.707], [4.381, 5.615, 13.719], [-4.684, 4.989, 13.718], [-1.837, 7.065, 13.738], [1.425, 3.507, 13.757], [0.394, 6.934, 13.892], [-2.275, 2.253, 14.352], [-6.228, 3.556, 14.39], [3.745, 3.957, 14.837], [-0.213, 5.257, 15.02], [3.349, 6.011, 15.511], [-0.621, 7.333, 15.525], [-3.862, 4.096, 15.422], [0.012, 2.692, 15.547], [2.173, 2.564, 15.504], [-1.762, 3.935, 15.48], [-0.795, 0.426, 15.51], [-4.708, 1.788, 15.55], [-2.206, 5.983, 16.085], [1.798, 4.622, 16.077], [-6.383, 3.627, 16.726], [-2.431, 2.27, 16.716], [1.12, 2.954, 17.271], [-2.822, 4.315, 17.26], [0.112, 6.451, 17.283], [4.063, 5.096, 17.267], [-1.654, 7.689, 17.26], [2.281, 6.333, 17.286], [-4.571, 5.535, 17.236], [-0.68, 4.18, 17.291], [-4.413, 2.953, 17.859], [-0.49, 1.582, 17.913], [-2.312, 6.027, 18.458], [1.617, 4.665, 18.438], [5.139, 5.376, 19.053], [1.233, 6.746, 19.031], [-2.126, 3.441, 19.063], [1.858, 2.06, 19.005], [-3.886, 4.647, 19.046], [0.016, 3.284, 19.042], [-6.828, 2.51, 19.014], [-2.898, 1.15, 19.035], [-0.358, 5.34, 19.616], [3.57, 3.986, 19.601], [-4.432, 2.966, 20.251], [-0.749, 1.678, 20.302]]}, "structure_relaxed_in_r2scan": {"lattice_angstrom": [[6.291, 5.448, 0.0], [-7.864, 2.724, 0.0], [1.156, -2.718, 35.357]], "species": ["Ni", "Ni", "Ni", "B", "Ni", "B", "B", "B", "Ni", "Ni", "Ni", "Ni", "B", "B", "B", "B", "Ni", "Ni", "Ni", "Ni", "Ni", "Ni", "Ni", "Al", "Al", "Al", "Al", "Al", "Al", "Al", "N", "N", "N", "N", "N", "N", "N", "Ga", "Ga", "Ga", "Ga", "Ga", "Ga", "Ga", "N", "N", "N", "N", "N", "N", "N", "Al", "Al", "Al", "Al", "Al", "Al", "Al", "N", "N", "N", "N", "N", "N", "N", "Ga", "Ga", "Ga", "Ga", "Ga", "Ga", "Ga", "N", "N", "N", "N", "N", "N", "N", "Al", "Al", "Al", "Al", "Al", "Al", "Al", "N", "N", "N", "N", "N", "N", "N", "Ga", "Ga", "Ga", "Ga", "Ga", "Ga", "Ga", "N", "N", "N", "N", "N", "N", "N", "Al", "Al", "Al", "Al", "Al", "Al", "Al", "N", "N", "N", "N", "N", "N", "N", "Ga", "Ga", "Ga", "Ga", "Ga", "Ga", "Ga", "N", "N", "N", "N", "N", "N", "N", "Al", "Al", "Al", "Al", "Al", "Al", "Al", "N", "N", "N", "N", "N", "N", "N", "B", "B", "B", "B", "Ni", "Ni", "Ni", "Ni", "Ni", "Ni", "Ni", "Ni", "B", "Ni", "B", "B", "Ni", "Ni", "B", "Ni", "Ni", "Ni", "Ni", "B", "B", "Ni", "Ni", "B", "B", "Ni", "Ni", "Ni", "Ni", "Ni", "Ni", "B", "B", "Ni", "Ni", "B", "B", "Ni", "Ni", "Ni", "Ni", "Ni", "Ni", "B", "B", "Ni", "Ni", "B", "B", "Ni", "Ni", "Ni", "Ni", "Ni", "Ni"], "cartesian_positions_angstrom": [[-5.521, 3.098, -14.628], [-0.048, 6.261, -14.628], [-1.606, 1.743, -14.631], [0.573, 1.629, -14.604], [3.909, 4.92, -14.555], [-3.403, 2.977, -14.532], [1.765, 5.032, -14.574], [-2.203, 6.427, -14.52], [0.181, 3.699, -14.152], [-3.807, 5.07, -13.496], [-1.573, 8.145, -13.386], [2.362, 6.691, -13.384], [-4.447, 3.212, -12.893], [-0.463, 2.005, -12.956], [4.713, 4.164, -12.849], [0.696, 5.402, -12.891], [-2.27, 3.204, -12.824], [1.65, 1.852, -12.842], [-1.482, 5.601, -12.755], [2.445, 4.218, -12.762], [0.358, 7.382, -12.445], [-1.92, 0.643, -12.299], [0.073, 3.68, -11.919], [-1.511, 8.15, -10.643], [-3.099, 5.444, -10.619], [-4.734, 2.718, -10.509], [-1.62, 2.728, -10.482], [3.082, 5.395, -10.471], [-0.0, 5.576, -10.494], [1.638, 2.706, -10.45], [-1.56, 0.888, -9.992], [-3.176, 3.65, -9.918], [3.197, 3.597, -9.891], [-1.595, 6.384, -9.887], [-6.296, 3.633, -9.873], [0.007, 3.658, -9.901], [1.595, 6.366, -9.84], [-3.158, 3.643, -7.954], [-1.584, 6.363, -7.945], [-6.298, 3.627, -7.93], [3.168, 3.618, -7.933], [1.578, 6.362, -7.906], [-1.562, 0.892, -7.978], [0.006, 3.644, -7.933], [-1.574, 2.716, -7.311], [3.163, 5.442, -7.281], [1.575, 2.73, -7.276], [6.284, 5.45, -7.269], [-0.006, 5.452, -7.27], [-4.717, 2.732, -7.26], [-3.135, 5.44, -7.256], [-4.716, 2.727, -5.376], [-3.141, 5.445, -5.374], [-1.573, 2.72, -5.399], [-0.002, 5.449, -5.379], [-0.002, 0.002, -5.38], [1.574, 2.726, -5.383], [3.153, 5.446, -5.385], [-6.291, 3.634, -4.804], [3.147, 3.631, -4.804], [-3.14, 3.629, -4.804], [-1.571, 6.359, -4.8], [-1.572, 0.911, -4.806], [-0.003, 3.63, -4.811], [1.576, 6.354, -4.808], [-6.291, 3.632, -2.846], [3.145, 3.632, -2.846], [-3.145, 3.632, -2.846], [-1.573, 6.356, -2.846], [-1.573, 0.908, -2.846], [0.0, 3.632, -2.846], [1.573, 6.356, -2.846], [-4.718, 2.724, -2.178], [-3.145, 5.448, -2.178], [-1.573, 2.724, -2.178], [0.0, 5.448, -2.178], [0.0, 0.0, -2.178], [1.573, 2.724, -2.178], [3.145, 5.448, -2.178], [-4.718, 2.724, -0.286], [-3.145, 5.448, -0.286], [-1.573, 2.724, -0.286], [0.0, 5.448, -0.286], [0.0, 0.0, -0.286], [1.573, 2.724, -0.286], [3.145, 5.448, -0.286], [-6.291, 3.632, 0.286], [3.145, 3.632, 0.286], [-3.145, 3.632, 0.286], [-1.573, 6.356, 0.286], [-1.573, 0.908, 0.286], [0.0, 3.632, 0.286], [1.573, 6.356, 0.286], [-6.291, 3.632, 2.252], [3.145, 3.632, 2.252], [-3.145, 3.632, 2.252], [-1.573, 6.356, 2.252], [-1.573, 0.908, 2.252], [0.0, 3.632, 2.252], [1.573, 6.356, 2.252], [-4.718, 2.724, 2.919], [-3.145, 5.448, 2.919], [-1.573, 2.724, 2.919], [0.0, 5.448, 2.919], [0.0, 0.0, 2.919], [1.573, 2.724, 2.919], [3.145, 5.448, 2.919], [-4.722, 2.722, 4.813], [-3.143, 5.446, 4.811], [-1.571, 2.719, 4.81], [-0.001, 5.448, 4.807], [-0.001, 0.0, 4.815], [1.573, 2.721, 4.81], [3.145, 5.448, 4.814], [-6.293, 3.631, 5.393], [3.145, 3.629, 5.377], [-3.144, 3.627, 5.377], [-1.569, 6.354, 5.392], [-1.573, 0.907, 5.396], [0.001, 3.634, 5.384], [1.567, 6.352, 5.391], [-3.137, 3.623, 7.329], [0.005, 3.636, 7.337], [3.14, 3.631, 7.333], [1.568, 6.346, 7.353], [-1.569, 6.356, 7.354], [-6.3, 3.628, 7.36], [-1.576, 0.903, 7.367], [-3.147, 5.437, 7.978], [-4.709, 2.72, 7.997], [3.133, 5.437, 8.002], [-1.559, 2.737, 8.011], [1.568, 2.729, 8.008], [-1.576, 8.162, 8.032], [-0.005, 5.437, 8.056], [-3.196, 5.474, 9.853], [-4.74, 2.732, 9.88], [-1.535, 2.692, 9.898], [3.167, 5.398, 9.911], [1.616, 2.725, 9.9], [-0.01, 5.434, 9.95], [-0.041, 0.055, 9.947], [-3.115, 3.645, 10.423], [-1.616, 0.928, 10.406], [-6.285, 3.617, 10.433], [1.584, 6.359, 10.452], [3.169, 3.616, 10.466], [-1.631, 6.338, 10.466], [0.021, 3.608, 10.583], [-3.171, 3.62, 11.85], [1.554, 6.55, 11.938], [-1.797, 6.235, 11.94], [0.291, 3.264, 12.032], [-2.426, 1.165, 12.157], [2.001, 1.877, 12.163], [-6.404, 2.308, 12.229], [3.824, 3.86, 12.434], [-0.101, 5.34, 12.703], [-4.238, 2.831, 13.158], [-0.279, 1.652, 13.154], [-2.481, 4.71, 13.337], [-0.689, 3.588, 13.693], [2.212, 5.783, 13.702], [4.356, 5.608, 13.771], [-4.682, 5.017, 13.722], [-1.842, 7.092, 13.729], [1.423, 3.542, 13.73], [0.39, 6.974, 13.935], [-2.262, 2.262, 14.351], [-6.225, 3.598, 14.378], [3.746, 3.945, 14.84], [-0.198, 5.266, 15.012], [3.354, 6.019, 15.49], [-0.625, 7.363, 15.528], [-3.858, 4.104, 15.403], [0.015, 2.714, 15.518], [2.176, 2.587, 15.482], [-1.763, 3.955, 15.469], [-0.798, 0.445, 15.501], [-4.698, 1.816, 15.541], [-2.191, 5.995, 16.072], [1.802, 4.638, 16.067], [-6.381, 3.645, 16.706], [-2.43, 2.289, 16.71], [1.116, 2.963, 17.251], [-2.834, 4.316, 17.242], [0.118, 6.462, 17.262], [4.061, 5.108, 17.253], [-1.651, 7.704, 17.245], [2.292, 6.345, 17.27], [-4.579, 5.542, 17.224], [-0.685, 4.184, 17.285], [-4.424, 2.955, 17.851], [-0.486, 1.588, 17.899], [-2.32, 6.03, 18.433], [1.611, 4.673, 18.423], [5.133, 5.368, 19.018], [1.229, 6.742, 19.005], [-2.14, 3.445, 19.048], [1.844, 2.07, 18.988], [-3.892, 4.665, 19.021], [0.006, 3.299, 19.032], [-6.831, 2.506, 19.006], [-2.909, 1.144, 19.024], [-0.366, 5.353, 19.597], [3.566, 3.99, 19.593], [-4.456, 2.964, 20.235], [-0.764, 1.681, 20.28]]}}, {"contact_face": "(110)", "contact_strains_percent": [3.4, -1.3], "area_angstrom2": 60.0, "formula": "Al35B31Ga28N63Ni59", "electron_barrier_eV": 1.25, "hole_barrier_eV": 2.93, "interface_energy_J_per_m2": 2.51, "rough_electron_barrier_at_the_opposite_face_eV": 1.4, "k_mesh": [4, 4, 1], "largest_force_eV_per_angstrom": 0.046, "relaxation_settled": true, "thickest_mixed_layer_angstrom": 0.0, "contact_atoms": 90, "contact_atoms_over_3.6_angstrom_from_the_semiconductors": 60, "structure_from_the_learned_potential": {"lattice_angstrom": [[6.291, 5.448, 0.0], [-7.864, 2.724, 0.0], [-1.946, -0.5, 36.396]], "species": ["Ni", "Ni", "Ni", "Ni", "B", "B", "B", "B", "B", "B", "B", "B", "Ni", "Ni", "Ni", "Ni", "B", "Ni", "Ni", "Ni", "Ni", "Ni", "Ni", "Ni", "B", "Al", "Al", "Al", "Al", "Al", "Al", "N", "N", "N", "N", "N", "N", "N", "Al", "Ga", "Ga", "Ga", "Ga", "Ga", "Ga", "N", "N", "N", "N", "N", "N", "N", "Ga", "Al", "Al", "Al", "Al", "Al", "Al", "Al", "N", "N", "N", "N", "N", "N", "N", "Ga", "Ga", "Ga", "Ga", "Ga", "Ga", "Ga", "N", "N", "N", "N", "N", "N", "N", "Al", "Al", "Al", "Al", "Al", "Al", "Al", "N", "N", "N", "N", "N", "N", "N", "Ga", "Ga", "Ga", "Ga", "Ga", "Ga", "Ga", "N", "N", "N", "N", "N", "N", "N", "Al", "Al", "Al", "Al", "Al", "Al", "Al", "N", "N", "N", "N", "N", "N", "N", "Ga", "Ga", "Ga", "Ga", "Ga", "Ga", "Ga", "N", "N", "N", "N", "N", "N", "N", "Al", "Al", "Al", "Al", "Al", "Al", "Al", "N", "N", "N", "N", "N", "N", "N", "B", "B", "B", "B", "B", "Ni", "Ni", "Ni", "Ni", "Ni", "Ni", "Ni", "Ni", "Ni", "Ni", "Ni", "Ni", "Ni", "Ni", "Ni", "Ni", "B", "B", "B", "B", "B", "B", "B", "B", "Ni", "Ni", "Ni", "Ni", "Ni", "Ni", "Ni", "Ni", "Ni", "Ni", "Ni", "Ni", "Ni", "Ni", "Ni", "Ni", "B", "B", "B", "B", "B", "B", "B", "B", "Ni", "Ni", "Ni", "Ni", "Ni", "Ni", "Ni", "Ni", "Ni", "Ni", "Ni", "Ni"], "cartesian_positions_angstrom": [[3.116, 6.189, -14.797], [-0.037, 3.447, -14.748], [-0.827, 7.579, -14.768], [-3.96, 4.834, -14.69], [3.548, 4.171, -14.227], [-0.429, 5.552, -14.137], [-2.014, 4.155, -14.1], [4.994, 5.463, -14.304], [1.122, 6.869, -14.168], [0.119, 1.361, -14.301], [-3.52, 2.836, -14.141], [2.114, 2.933, -14.137], [-1.622, 2.134, -13.41], [-5.377, 3.419, -13.292], [1.507, 4.88, -13.471], [-2.381, 6.165, -13.39], [3.822, 5.424, -12.855], [-0.696, 4.359, -12.535], [-3.827, 1.505, -12.608], [0.847, 2.446, -12.717], [-0.062, 6.784, -12.525], [-3.081, 3.867, -12.37], [3.19, 3.415, -12.378], [-0.239, 0.246, -12.63], [-6.507, 3.534, -11.623], [-1.551, 2.705, -10.649], [-3.07, 5.461, -10.537], [3.179, 5.489, -10.585], [-0.008, 5.486, -10.444], [-4.633, 2.619, -10.58], [1.564, 2.805, -10.469], [-6.248, 3.615, -10.017], [-3.132, 3.631, -9.982], [3.183, 3.651, -10.003], [-1.591, 0.945, -9.866], [-0.014, 3.641, -9.913], [1.598, 6.313, -9.866], [-1.587, 6.335, -9.789], [-1.674, 8.101, -10.312], [-3.14, 3.631, -7.961], [1.586, 6.336, -7.91], [3.164, 3.641, -7.943], [-0.021, 3.635, -7.923], [-1.576, 6.336, -7.848], [-1.596, 0.935, -7.911], [-0.001, 0.014, -7.298], [1.579, 2.725, -7.33], [-4.706, 2.719, -7.302], [3.154, 5.433, -7.269], [-1.585, 2.739, -7.272], [-3.166, 5.431, -7.279], [0.011, 5.44, -7.258], [-6.275, 3.621, -7.875], [-4.71, 2.722, -5.376], [-3.153, 5.44, -5.368], [-1.575, 2.729, -5.367], [0.007, 5.445, -5.361], [-0.001, 0.005, -5.373], [1.576, 2.727, -5.386], [3.149, 5.442, -5.366], [-6.287, 3.633, -4.835], [3.142, 3.627, -4.819], [-3.147, 3.629, -4.813], [-1.576, 6.357, -4.826], [-1.571, 0.908, -4.819], [0.004, 3.626, -4.82], [1.577, 6.357, -4.817], [-6.291, 3.632, -2.846], [3.145, 3.632, -2.846], [-3.145, 3.632, -2.846], [-1.573, 6.356, -2.846], [-1.573, 0.908, -2.846], [0.0, 3.632, -2.846], [1.573, 6.356, -2.846], [-4.718, 2.724, -2.178], [-3.145, 5.448, -2.178], [-1.573, 2.724, -2.178], [0.0, 5.448, -2.178], [0.0, 0.0, -2.178], [1.573, 2.724, -2.178], [3.145, 5.448, -2.178], [-4.718, 2.724, -0.286], [-3.145, 5.448, -0.286], [-1.573, 2.724, -0.286], [0.0, 5.448, -0.286], [0.0, 0.0, -0.286], [1.573, 2.724, -0.286], [3.145, 5.448, -0.286], [-6.291, 3.632, 0.286], [3.145, 3.632, 0.286], [-3.145, 3.632, 0.286], [-1.573, 6.356, 0.286], [-1.573, 0.908, 0.286], [0.0, 3.632, 0.286], [1.573, 6.356, 0.286], [-6.291, 3.632, 2.252], [3.145, 3.632, 2.252], [-3.145, 3.632, 2.252], [-1.573, 6.356, 2.252], [-1.573, 0.908, 2.252], [0.0, 3.632, 2.252], [1.573, 6.356, 2.252], [-4.718, 2.724, 2.919], [-3.145, 5.448, 2.919], [-1.573, 2.724, 2.919], [0.0, 5.448, 2.919], [0.0, 0.0, 2.919], [1.573, 2.724, 2.919], [3.145, 5.448, 2.919], [-4.719, 2.724, 4.803], [-3.145, 5.449, 4.799], [-1.574, 2.723, 4.801], [0.002, 5.45, 4.804], [0.002, 0.005, 4.802], [1.575, 2.722, 4.806], [3.148, 5.448, 4.804], [-6.29, 3.63, 5.404], [3.149, 3.63, 5.399], [-3.146, 3.633, 5.394], [-1.577, 6.361, 5.386], [-1.572, 0.908, 5.403], [-0.004, 3.63, 5.385], [1.578, 6.356, 5.394], [-1.577, 6.374, 7.323], [-0.009, 3.632, 7.324], [-3.156, 3.626, 7.336], [3.148, 3.633, 7.346], [-1.572, 0.9, 7.352], [1.587, 6.361, 7.344], [-6.284, 3.632, 7.36], [-0.015, 5.456, 7.98], [1.563, 2.741, 8.017], [-3.129, 5.442, 8.043], [-1.585, 2.726, 8.037], [-4.708, 2.722, 8.05], [3.152, 5.438, 8.049], [6.29, 5.449, 8.057], [0.045, 5.48, 9.827], [-3.101, 5.438, 9.895], [1.562, 2.699, 9.888], [-1.588, 2.716, 9.893], [3.104, 5.447, 9.933], [0.055, 0.052, 9.941], [-4.782, 2.667, 9.95], [-0.027, 3.668, 10.421], [-6.279, 3.671, 10.464], [1.56, 6.315, 10.465], [3.178, 3.592, 10.468], [-1.58, 0.899, 10.48], [-1.562, 6.388, 10.547], [-3.153, 3.616, 10.585], [-0.151, 3.944, 11.854], [3.208, 3.25, 11.894], [-1.006, 6.285, 11.933], [-1.598, 0.981, 11.949], [-3.75, 3.752, 11.951], [0.917, 5.74, 12.262], [-5.701, 4.229, 12.266], [5.056, 4.369, 12.441], [-1.963, 2.97, 12.47], [-3.597, 4.886, 13.521], [-1.187, 5.169, 13.528], [3.501, 6.182, 13.539], [-0.414, 1.131, 13.553], [-0.458, 7.484, 13.56], [-4.316, 2.551, 13.568], [2.688, 3.932, 13.625], [0.374, 3.396, 13.624], [-5.948, 4.323, 14.652], [1.169, 5.704, 14.65], [-2.79, 7.06, 14.728], [-1.984, 2.978, 14.756], [-0.026, 2.272, 15.304], [-3.971, 3.672, 15.256], [3.125, 5.054, 15.297], [-0.813, 6.37, 15.254], [1.531, 3.637, 15.311], [-2.392, 5.022, 15.27], [-1.604, 0.934, 15.263], [-5.538, 2.294, 15.255], [-0.407, 4.36, 15.861], [-4.37, 5.681, 15.854], [-3.58, 1.613, 15.841], [-7.495, 2.976, 15.854], [1.156, 2.509, 17.032], [-2.787, 3.888, 17.016], [4.295, 5.247, 17.015], [0.359, 6.616, 16.998], [-1.204, 2.067, 17.025], [-5.139, 3.426, 17.011], [1.929, 4.792, 17.003], [-1.99, 6.15, 17.015], [-7.492, 2.98, 18.206], [-3.57, 1.626, 18.174], [-4.347, 5.673, 18.188], [-0.433, 4.336, 18.195], [-1.555, 0.951, 18.758], [-5.533, 2.3, 18.764], [1.528, 3.646, 18.734], [-2.396, 5.014, 18.762], [-0.041, 2.275, 18.78], [-3.963, 3.653, 18.766], [3.104, 4.987, 18.705], [-0.811, 6.397, 18.762], [-1.999, 2.977, 19.317], [-5.924, 4.33, 19.348], [1.14, 5.712, 19.28], [-2.777, 7.058, 19.297], [-0.431, 1.168, 20.607], [-4.346, 2.523, 20.512], [2.742, 3.842, 20.426], [-1.206, 5.256, 20.494], [3.476, 6.151, 20.38], [-0.413, 7.529, 20.549], [0.36, 3.441, 20.468], [-3.549, 4.778, 20.539]]}, "structure_relaxed_in_r2scan": {"lattice_angstrom": [[6.291, 5.448, 0.0], [-7.864, 2.724, 0.0], [-1.972, -0.527, 36.398]], "species": ["Ni", "Ni", "Ni", "Ni", "B", "B", "B", "B", "B", "B", "B", "B", "Ni", "Ni", "Ni", "Ni", "B", "Ni", "Ni", "Ni", "Ni", "Ni", "Ni", "Ni", "B", "Al", "Al", "Al", "Al", "Al", "Al", "N", "N", "N", "N", "N", "N", "N", "Al", "Ga", "Ga", "Ga", "Ga", "Ga", "Ga", "N", "N", "N", "N", "N", "N", "N", "Ga", "Al", "Al", "Al", "Al", "Al", "Al", "Al", "N", "N", "N", "N", "N", "N", "N", "Ga", "Ga", "Ga", "Ga", "Ga", "Ga", "Ga", "N", "N", "N", "N", "N", "N", "N", "Al", "Al", "Al", "Al", "Al", "Al", "Al", "N", "N", "N", "N", "N", "N", "N", "Ga", "Ga", "Ga", "Ga", "Ga", "Ga", "Ga", "N", "N", "N", "N", "N", "N", "N", "Al", "Al", "Al", "Al", "Al", "Al", "Al", "N", "N", "N", "N", "N", "N", "N", "Ga", "Ga", "Ga", "Ga", "Ga", "Ga", "Ga", "N", "N", "N", "N", "N", "N", "N", "Al", "Al", "Al", "Al", "Al", "Al", "Al", "N", "N", "N", "N", "N", "N", "N", "B", "B", "B", "B", "B", "Ni", "Ni", "Ni", "Ni", "Ni", "Ni", "Ni", "Ni", "Ni", "Ni", "Ni", "Ni", "Ni", "Ni", "Ni", "Ni", "B", "B", "B", "B", "B", "B", "B", "B", "Ni", "Ni", "Ni", "Ni", "Ni", "Ni", "Ni", "Ni", "Ni", "Ni", "Ni", "Ni", "Ni", "Ni", "Ni", "Ni", "B", "B", "B", "B", "B", "B", "B", "B", "Ni", "Ni", "Ni", "Ni", "Ni", "Ni", "Ni", "Ni", "Ni", "Ni", "Ni", "Ni"], "cartesian_positions_angstrom": [[3.12, 6.233, -14.818], [0.0, 3.482, -14.775], [-0.808, 7.605, -14.796], [-3.952, 4.862, -14.746], [3.549, 4.203, -14.272], [-0.384, 5.597, -14.198], [-2.009, 4.174, -14.188], [5.013, 5.534, -14.314], [1.145, 6.923, -14.198], [0.201, 1.402, -14.313], [-3.547, 2.838, -14.207], [2.064, 2.915, -14.198], [-1.611, 2.186, -13.468], [-5.424, 3.477, -13.34], [1.532, 4.893, -13.492], [-2.376, 6.208, -13.465], [3.784, 5.42, -12.892], [-0.741, 4.407, -12.606], [-3.794, 1.541, -12.626], [0.819, 2.506, -12.689], [-0.052, 6.815, -12.55], [-3.116, 3.927, -12.486], [3.202, 3.326, -12.489], [-0.226, 0.272, -12.652], [-6.503, 3.564, -11.632], [-1.549, 2.72, -10.678], [-3.082, 5.429, -10.547], [3.169, 5.504, -10.61], [-0.018, 5.48, -10.491], [-4.598, 2.612, -10.609], [1.573, 2.828, -10.479], [-6.235, 3.622, -10.028], [-3.124, 3.617, -9.928], [3.192, 3.664, -9.973], [-1.592, 0.946, -9.872], [-0.012, 3.645, -9.891], [1.584, 6.307, -9.86], [-1.595, 6.326, -9.796], [-1.689, 8.086, -10.37], [-3.139, 3.629, -7.968], [1.579, 6.334, -7.931], [3.165, 3.645, -7.971], [-0.023, 3.635, -7.943], [-1.579, 6.334, -7.876], [-1.596, 0.935, -7.94], [0.004, 0.015, -7.295], [1.58, 2.718, -7.322], [-4.716, 2.719, -7.293], [3.153, 5.436, -7.26], [-1.582, 2.734, -7.256], [-3.167, 5.434, -7.263], [0.005, 5.439, -7.245], [-6.275, 3.62, -7.944], [-4.716, 2.723, -5.389], [-3.156, 5.441, -5.376], [-1.575, 2.726, -5.374], [0.004, 5.444, -5.368], [0.001, 0.006, -5.389], [1.575, 2.722, -5.402], [3.148, 5.442, -5.376], [-6.288, 3.633, -4.816], [3.139, 3.628, -4.805], [-3.148, 3.629, -4.801], [-1.577, 6.358, -4.811], [-1.57, 0.906, -4.805], [0.005, 3.626, -4.806], [1.576, 6.358, -4.804], [-6.291, 3.632, -2.846], [3.145, 3.632, -2.846], [-3.145, 3.632, -2.846], [-1.573, 6.356, -2.846], [-1.573, 0.908, -2.846], [0.0, 3.632, -2.846], [1.573, 6.356, -2.846], [-4.718, 2.724, -2.178], [-3.145, 5.448, -2.178], [-1.573, 2.724, -2.178], [0.0, 5.448, -2.178], [0.0, 0.0, -2.178], [1.573, 2.724, -2.178], [3.145, 5.448, -2.178], [-4.718, 2.724, -0.286], [-3.145, 5.448, -0.286], [-1.573, 2.724, -0.286], [0.0, 5.448, -0.286], [0.0, 0.0, -0.286], [1.573, 2.724, -0.286], [3.145, 5.448, -0.286], [-6.291, 3.632, 0.286], [3.145, 3.632, 0.286], [-3.145, 3.632, 0.286], [-1.573, 6.356, 0.286], [-1.573, 0.908, 0.286], [0.0, 3.632, 0.286], [1.573, 6.356, 0.286], [-6.291, 3.632, 2.252], [3.145, 3.632, 2.252], [-3.145, 3.632, 2.252], [-1.573, 6.356, 2.252], [-1.573, 0.908, 2.252], [0.0, 3.632, 2.252], [1.573, 6.356, 2.252], [-4.718, 2.724, 2.919], [-3.145, 5.448, 2.919], [-1.573, 2.724, 2.919], [0.0, 5.448, 2.919], [0.0, 0.0, 2.919], [1.573, 2.724, 2.919], [3.145, 5.448, 2.919], [-4.721, 2.723, 4.815], [-3.147, 5.449, 4.809], [-1.577, 2.722, 4.809], [0.001, 5.449, 4.813], [0.0, 0.006, 4.812], [1.573, 2.72, 4.814], [3.147, 5.447, 4.812], [-6.292, 3.631, 5.398], [3.148, 3.631, 5.391], [-3.146, 3.634, 5.388], [-1.577, 6.362, 5.378], [-1.574, 0.909, 5.396], [-0.006, 3.628, 5.376], [1.578, 6.354, 5.385], [-1.578, 6.375, 7.33], [-0.012, 3.627, 7.329], [-3.158, 3.626, 7.347], [3.148, 3.633, 7.352], [-1.575, 0.9, 7.36], [1.589, 6.354, 7.35], [-6.287, 3.634, 7.373], [-0.013, 5.449, 7.949], [1.563, 2.745, 8.001], [-3.13, 5.444, 8.02], [-1.586, 2.723, 8.027], [-4.713, 2.715, 8.019], [3.155, 5.436, 8.035], [6.287, 5.451, 8.037], [0.045, 5.473, 9.816], [-3.1, 5.444, 9.895], [1.562, 2.704, 9.898], [-1.599, 2.716, 9.907], [3.105, 5.443, 9.949], [0.051, 0.048, 9.948], [-4.788, 2.666, 9.945], [-0.033, 3.666, 10.415], [-6.277, 3.675, 10.42], [1.553, 6.309, 10.421], [3.179, 3.594, 10.456], [-1.582, 0.9, 10.483], [-1.527, 6.375, 10.475], [-3.185, 3.622, 10.523], [-0.14, 3.957, 11.854], [3.25, 3.263, 11.898], [-1.063, 6.324, 11.908], [-1.593, 0.956, 11.964], [-3.704, 3.717, 11.934], [0.898, 5.775, 12.268], [-5.675, 4.211, 12.266], [5.009, 4.386, 12.514], [-1.919, 2.942, 12.526], [-3.596, 4.864, 13.506], [-1.19, 5.191, 13.51], [3.499, 6.175, 13.562], [-0.419, 1.149, 13.578], [-0.47, 7.507, 13.534], [-4.308, 2.531, 13.549], [2.689, 3.926, 13.617], [0.372, 3.411, 13.615], [-5.937, 4.322, 14.634], [1.156, 5.723, 14.635], [-2.779, 7.06, 14.753], [-1.99, 2.981, 14.77], [-0.014, 2.283, 15.314], [-3.973, 3.669, 15.254], [3.113, 5.048, 15.304], [-0.807, 6.38, 15.251], [1.532, 3.647, 15.309], [-2.393, 5.022, 15.262], [-1.604, 0.932, 15.286], [-5.537, 2.297, 15.246], [-0.405, 4.368, 15.842], [-4.375, 5.684, 15.836], [-3.589, 1.608, 15.839], [-7.485, 2.989, 15.849], [1.16, 2.514, 17.018], [-2.786, 3.89, 16.998], [4.297, 5.249, 17.005], [0.36, 6.62, 16.983], [-1.205, 2.069, 17.012], [-5.141, 3.432, 16.99], [1.925, 4.796, 16.999], [-1.993, 6.147, 16.997], [-7.493, 2.978, 18.195], [-3.571, 1.63, 18.17], [-4.346, 5.689, 18.174], [-0.434, 4.338, 18.178], [-1.575, 0.949, 18.738], [-5.532, 2.301, 18.733], [1.532, 3.648, 18.714], [-2.394, 5.019, 18.739], [-0.04, 2.278, 18.746], [-3.962, 3.661, 18.735], [3.117, 5.01, 18.697], [-0.812, 6.386, 18.727], [-1.997, 2.981, 19.295], [-5.924, 4.339, 19.309], [1.144, 5.702, 19.264], [-2.78, 7.063, 19.283], [-0.424, 1.155, 20.544], [-4.352, 2.532, 20.474], [2.735, 3.862, 20.416], [-1.209, 5.255, 20.467], [3.475, 6.162, 20.387], [-0.417, 7.519, 20.492], [0.357, 3.436, 20.448], [-3.558, 4.787, 20.5]]}}, {"contact_face": "(112)", "contact_strains_percent": [3.4, 2.2], "area_angstrom2": 60.0, "formula": "Al35B28Ga28N63Ni53", "electron_barrier_eV": 1.87, "hole_barrier_eV": 2.31, "interface_energy_J_per_m2": 2.6, "rough_electron_barrier_at_the_opposite_face_eV": 1.03, "k_mesh": [4, 4, 1], "largest_force_eV_per_angstrom": 0.099, "relaxation_settled": true, "thickest_mixed_layer_angstrom": 0.0, "contact_atoms": 81, "contact_atoms_over_3.6_angstrom_from_the_semiconductors": 51, "structure_from_the_learned_potential": {"lattice_angstrom": [[6.291, 5.448, 0.0], [-7.864, 2.724, 0.0], [0.816, -3.871, 35.352]], "species": ["Ni", "Ni", "B", "Ni", "B", "Ni", "Ni", "B", "Ni", "B", "Ni", "Ni", "Ni", "Ni", "B", "B", "B", "Ni", "B", "Ni", "Ni", "Ni", "Ni", "Ni", "Ni", "B", "Al", "Al", "Al", "Al", "Al", "N", "N", "N", "N", "N", "N", "N", "Al", "Al", "Ga", "Ga", "Ga", "Ga", "N", "N", "N", "N", "N", "N", "N", "Ga", "Ga", "Ga", "Al", "Al", "Al", "Al", "Al", "Al", "Al", "N", "N", "N", "N", "N", "N", "N", "Ga", "Ga", "Ga", "Ga", "Ga", "Ga", "Ga", "N", "N", "N", "N", "N", "N", "N", "Al", "Al", "Al", "Al", "Al", "Al", "Al", "N", "N", "N", "N", "N", "N", "N", "Ga", "Ga", "Ga", "Ga", "Ga", "Ga", "Ga", "N", "N", "N", "N", "N", "N", "N", "Al", "Al", "Al", "Al", "Al", "Al", "Al", "N", "N", "N", "N", "N", "N", "N", "Ga", "Ga", "Ga", "Ga", "Ga", "Ga", "Ga", "N", "N", "N", "N", "N", "N", "N", "Al", "Al", "Al", "Al", "Al", "Al", "Al", "N", "N", "N", "N", "N", "N", "N", "B", "B", "B", "Ni", "Ni", "Ni", "Ni", "Ni", "Ni", "Ni", "Ni", "Ni", "B", "Ni", "B", "B", "B", "Ni", "Ni", "Ni", "Ni", "B", "B", "Ni", "Ni", "Ni", "Ni", "B", "B", "Ni", "Ni", "Ni", "Ni", "B", "B", "Ni", "Ni", "Ni", "Ni", "B", "B", "Ni", "Ni", "Ni", "Ni", "B", "B", "Ni", "Ni", "Ni", "Ni", "B", "B", "Ni", "Ni"], "cartesian_positions_angstrom": [[0.489, 2.559, -15.188], [3.459, 5.125, -15.157], [1.553, 5.87, -14.65], [-3.494, 2.254, -14.743], [-7.066, 3.181, -14.67], [-1.964, 6.797, -14.662], [-5.102, 4.058, -14.664], [-1.528, 3.191, -14.617], [-0.356, 4.986, -14.582], [-3.962, 5.853, -14.558], [-1.159, 1.132, -14.213], [1.929, 3.798, -13.63], [-2.732, 4.533, -13.368], [-5.958, 1.837, -13.505], [-2.34, 2.485, -12.99], [0.691, 5.28, -12.8], [-1.623, 7.946, -12.952], [2.738, 6.088, -12.948], [-4.711, 5.025, -12.9], [4.314, 4.153, -12.819], [1.172, 1.508, -12.82], [-0.47, 3.376, -12.762], [-4.285, 3.013, -12.51], [-1.211, 6.017, -12.299], [-1.328, 1.01, -11.977], [1.343, 6.616, -11.709], [-3.179, 5.443, -10.676], [3.198, 5.374, -10.623], [1.539, 2.669, -10.607], [-1.564, 2.786, -10.477], [-7.769, 2.689, -10.485], [-3.098, 3.685, -9.866], [-1.578, 6.327, -9.948], [1.549, 6.35, -10.047], [3.105, 3.598, -9.979], [-1.565, 0.899, -9.938], [0.031, 3.584, -9.847], [-6.296, 3.636, -9.817], [-0.034, 5.332, -10.395], [-4.698, 2.838, -10.274], [3.139, 3.614, -7.995], [-1.568, 0.908, -7.933], [0.02, 3.605, -7.884], [-6.308, 3.65, -7.867], [-0.007, 5.447, -7.302], [-4.705, 2.727, -7.307], [3.146, 5.436, -7.329], [-3.158, 5.468, -7.276], [-1.566, 2.713, -7.272], [-0.012, -0.01, -7.28], [1.595, 2.734, -7.25], [-1.592, 6.352, -7.928], [-3.112, 3.664, -7.895], [1.57, 6.352, -7.857], [-4.712, 2.725, -5.375], [-3.149, 5.455, -5.37], [-1.571, 2.719, -5.365], [-0.004, 5.447, -5.371], [-0.004, -0.005, -5.369], [1.584, 2.73, -5.357], [3.15, 5.44, -5.386], [-6.29, 3.627, -4.825], [3.149, 3.638, -4.812], [-3.146, 3.634, -4.825], [-1.572, 6.353, -4.82], [-1.576, 0.903, -4.824], [-0.0, 3.632, -4.82], [1.575, 6.353, -4.84], [-6.291, 3.632, -2.846], [3.145, 3.632, -2.846], [-3.145, 3.632, -2.846], [-1.573, 6.356, -2.846], [-1.573, 0.908, -2.846], [0.0, 3.632, -2.846], [1.573, 6.356, -2.846], [-4.718, 2.724, -2.178], [-3.145, 5.448, -2.178], [-1.573, 2.724, -2.178], [0.0, 5.448, -2.178], [0.0, 0.0, -2.178], [1.573, 2.724, -2.178], [3.145, 5.448, -2.178], [-4.718, 2.724, -0.286], [-3.145, 5.448, -0.286], [-1.573, 2.724, -0.286], [0.0, 5.448, -0.286], [0.0, 0.0, -0.286], [1.573, 2.724, -0.286], [3.145, 5.448, -0.286], [-6.291, 3.632, 0.286], [3.145, 3.632, 0.286], [-3.145, 3.632, 0.286], [-1.573, 6.356, 0.286], [-1.573, 0.908, 0.286], [0.0, 3.632, 0.286], [1.573, 6.356, 0.286], [-6.291, 3.632, 2.252], [3.145, 3.632, 2.252], [-3.145, 3.632, 2.252], [-1.573, 6.356, 2.252], [-1.573, 0.908, 2.252], [0.0, 3.632, 2.252], [1.573, 6.356, 2.252], [-4.718, 2.724, 2.919], [-3.145, 5.448, 2.919], [-1.573, 2.724, 2.919], [0.0, 5.448, 2.919], [0.0, 0.0, 2.919], [1.573, 2.724, 2.919], [3.145, 5.448, 2.919], [-4.715, 2.724, 4.808], [-3.141, 5.448, 4.813], [-1.569, 2.722, 4.809], [-0.002, 5.447, 4.809], [-0.003, -0.001, 4.808], [1.572, 2.728, 4.804], [3.149, 5.45, 4.807], [-6.294, 3.634, 5.377], [3.144, 3.634, 5.388], [-3.14, 3.628, 5.389], [-1.571, 6.359, 5.399], [-1.573, 0.909, 5.404], [0.001, 3.631, 5.398], [1.572, 6.351, 5.384], [-6.306, 3.635, 7.318], [1.562, 6.34, 7.329], [3.144, 3.637, 7.336], [-3.122, 3.621, 7.344], [-0.004, 3.63, 7.359], [-1.567, 0.926, 7.368], [-1.57, 6.367, 7.362], [-4.733, 2.718, 7.963], [-3.157, 5.445, 7.991], [3.138, 5.454, 8.036], [0.001, 5.445, 8.034], [1.582, 2.715, 8.026], [0.004, 0.016, 8.042], [-1.557, 2.73, 8.065], [-4.703, 2.757, 9.806], [-3.116, 5.388, 9.863], [3.189, 5.501, 9.91], [1.542, 2.727, 9.896], [-0.057, 5.409, 9.932], [6.254, 5.436, 9.946], [-1.534, 2.734, 10.015], [-3.164, 3.602, 10.396], [-1.596, 6.34, 10.402], [3.154, 3.654, 10.468], [1.548, 6.388, 10.465], [-1.573, 0.918, 10.518], [-6.274, 3.61, 10.519], [0.064, 3.64, 10.537], [1.389, 6.554, 11.86], [3.164, 3.614, 11.899], [-6.066, 3.584, 11.961], [-2.344, 6.589, 12.1], [-3.572, 3.11, 12.201], [0.892, 3.741, 12.342], [-1.766, 0.897, 12.457], [-0.086, 7.049, 13.102], [-5.093, 4.88, 13.147], [2.11, 5.877, 13.516], [0.587, 1.279, 13.557], [-1.073, 3.24, 13.648], [5.744, 5.015, 13.654], [3.811, 4.21, 13.686], [0.147, 5.003, 13.691], [-2.818, 2.111, 13.759], [-3.191, 4.161, 13.784], [-1.816, 5.589, 14.227], [-4.737, 2.814, 14.3], [1.353, 3.568, 14.703], [-1.72, 0.834, 14.843], [-2.924, 6.948, 15.481], [-6.056, 4.255, 15.275], [-2.534, 3.279, 15.524], [0.605, 6.048, 15.438], [-0.959, 7.885, 15.416], [-4.093, 5.15, 15.402], [-3.72, 1.45, 15.474], [-0.554, 4.233, 15.391], [-0.14, 2.18, 15.991], [2.946, 4.877, 15.972], [-1.785, 5.526, 16.616], [-4.983, 2.832, 16.636], [-1.37, 3.467, 17.209], [1.743, 6.212, 17.187], [5.288, 5.319, 17.186], [2.139, 2.566, 17.136], [0.566, 4.391, 17.165], [-2.593, 1.642, 17.236], [-3.764, 6.212, 17.185], [-6.933, 3.505, 17.184], [-0.246, 6.889, 17.779], [-3.367, 4.145, 17.813], [-0.291, 2.064, 18.373], [2.873, 4.809, 18.346], [-7.751, 2.741, 18.998], [-4.6, 5.455, 18.908], [-1.049, 4.571, 18.929], [-4.232, 1.844, 18.972], [-5.819, 3.669, 18.948], [-2.602, 6.406, 18.912], [-2.288, 2.747, 18.985], [0.876, 5.498, 18.932], [1.298, 3.425, 19.489], [-1.866, 0.701, 19.566]]}, "structure_relaxed_in_r2scan": {"lattice_angstrom": [[6.291, 5.448, 0.0], [-7.864, 2.724, 0.0], [0.726, -3.856, 35.359]], "species": ["Ni", "Ni", "B", "Ni", "B", "Ni", "Ni", "B", "Ni", "B", "Ni", "Ni", "Ni", "Ni", "B", "B", "B", "Ni", "B", "Ni", "Ni", "Ni", "Ni", "Ni", "Ni", "B", "Al", "Al", "Al", "Al", "Al", "N", "N", "N", "N", "N", "N", "N", "Al", "Al", "Ga", "Ga", "Ga", "Ga", "N", "N", "N", "N", "N", "N", "N", "Ga", "Ga", "Ga", "Al", "Al", "Al", "Al", "Al", "Al", "Al", "N", "N", "N", "N", "N", "N", "N", "Ga", "Ga", "Ga", "Ga", "Ga", "Ga", "Ga", "N", "N", "N", "N", "N", "N", "N", "Al", "Al", "Al", "Al", "Al", "Al", "Al", "N", "N", "N", "N", "N", "N", "N", "Ga", "Ga", "Ga", "Ga", "Ga", "Ga", "Ga", "N", "N", "N", "N", "N", "N", "N", "Al", "Al", "Al", "Al", "Al", "Al", "Al", "N", "N", "N", "N", "N", "N", "N", "Ga", "Ga", "Ga", "Ga", "Ga", "Ga", "Ga", "N", "N", "N", "N", "N", "N", "N", "Al", "Al", "Al", "Al", "Al", "Al", "Al", "N", "N", "N", "N", "N", "N", "N", "B", "B", "B", "Ni", "Ni", "Ni", "Ni", "Ni", "Ni", "Ni", "Ni", "Ni", "B", "Ni", "B", "B", "B", "Ni", "Ni", "Ni", "Ni", "B", "B", "Ni", "Ni", "Ni", "Ni", "B", "B", "Ni", "Ni", "Ni", "Ni", "B", "B", "Ni", "Ni", "Ni", "Ni", "B", "B", "Ni", "Ni", "Ni", "Ni", "B", "B", "Ni", "Ni", "Ni", "Ni", "B", "B", "Ni", "Ni"], "cartesian_positions_angstrom": [[0.547, 2.55, -15.216], [3.516, 5.113, -15.18], [1.602, 5.865, -14.669], [-3.45, 2.237, -14.769], [-7.023, 3.184, -14.684], [-1.929, 6.787, -14.702], [-5.054, 4.045, -14.693], [-1.483, 3.175, -14.649], [-0.306, 4.971, -14.634], [-3.9, 5.846, -14.593], [-1.109, 1.124, -14.221], [1.991, 3.79, -13.677], [-2.697, 4.505, -13.416], [-5.914, 1.854, -13.54], [-2.299, 2.458, -13.027], [0.762, 5.286, -12.875], [-1.576, 7.911, -12.979], [2.782, 6.082, -12.95], [-4.664, 5.026, -12.938], [4.376, 4.132, -12.829], [1.225, 1.524, -12.842], [-0.441, 3.352, -12.802], [-4.238, 3.003, -12.524], [-1.126, 5.947, -12.423], [-1.269, 0.988, -11.98], [1.368, 6.602, -11.749], [-3.151, 5.464, -10.684], [3.203, 5.361, -10.65], [1.509, 2.654, -10.63], [-1.564, 2.789, -10.514], [-7.782, 2.663, -10.471], [-3.101, 3.688, -9.873], [-1.598, 6.337, -9.854], [1.534, 6.345, -10.062], [3.096, 3.584, -9.987], [-1.581, 0.903, -9.93], [0.02, 3.593, -9.844], [-6.307, 3.626, -9.81], [-0.088, 5.343, -10.423], [-4.71, 2.847, -10.316], [3.132, 3.613, -8.019], [-1.575, 0.914, -7.962], [0.014, 3.61, -7.906], [-6.314, 3.647, -7.883], [-0.002, 5.45, -7.286], [-4.707, 2.719, -7.303], [3.135, 5.44, -7.332], [-3.172, 5.465, -7.261], [-1.572, 2.717, -7.267], [-0.022, 0.002, -7.26], [1.588, 2.733, -7.249], [-1.6, 6.356, -7.91], [-3.116, 3.665, -7.922], [1.562, 6.352, -7.922], [-4.715, 2.722, -5.386], [-3.157, 5.454, -5.374], [-1.576, 2.72, -5.374], [-0.002, 5.448, -5.378], [-0.009, 0.001, -5.37], [1.579, 2.73, -5.367], [3.143, 5.443, -5.403], [-6.289, 3.63, -4.816], [3.144, 3.641, -4.805], [-3.149, 3.634, -4.814], [-1.575, 6.354, -4.812], [-1.583, 0.905, -4.813], [-0.003, 3.633, -4.811], [1.574, 6.354, -4.824], [-6.291, 3.632, -2.846], [3.145, 3.632, -2.846], [-3.145, 3.632, -2.846], [-1.573, 6.356, -2.846], [-1.573, 0.908, -2.846], [0.0, 3.632, -2.846], [1.573, 6.356, -2.846], [-4.718, 2.724, -2.178], [-3.145, 5.448, -2.178], [-1.573, 2.724, -2.178], [0.0, 5.448, -2.178], [0.0, 0.0, -2.178], [1.573, 2.724, -2.178], [3.145, 5.448, -2.178], [-4.718, 2.724, -0.286], [-3.145, 5.448, -0.286], [-1.573, 2.724, -0.286], [0.0, 5.448, -0.286], [0.0, 0.0, -0.286], [1.573, 2.724, -0.286], [3.145, 5.448, -0.286], [-6.291, 3.632, 0.286], [3.145, 3.632, 0.286], [-3.145, 3.632, 0.286], [-1.573, 6.356, 0.286], [-1.573, 0.908, 0.286], [0.0, 3.632, 0.286], [1.573, 6.356, 0.286], [-6.291, 3.632, 2.252], [3.145, 3.632, 2.252], [-3.145, 3.632, 2.252], [-1.573, 6.356, 2.252], [-1.573, 0.908, 2.252], [0.0, 3.632, 2.252], [1.573, 6.356, 2.252], [-4.718, 2.724, 2.919], [-3.145, 5.448, 2.919], [-1.573, 2.724, 2.919], [0.0, 5.448, 2.919], [0.0, 0.0, 2.919], [1.573, 2.724, 2.919], [3.145, 5.448, 2.919], [-4.71, 2.723, 4.814], [-3.138, 5.447, 4.818], [-1.565, 2.722, 4.815], [0.0, 5.446, 4.816], [-0.0, -0.002, 4.814], [1.575, 2.728, 4.81], [3.152, 5.449, 4.813], [-6.289, 3.634, 5.369], [3.149, 3.633, 5.383], [-3.135, 3.629, 5.385], [-1.567, 6.358, 5.395], [-1.569, 0.909, 5.395], [0.007, 3.63, 5.392], [1.577, 6.351, 5.376], [-6.294, 3.633, 7.318], [1.571, 6.336, 7.33], [3.156, 3.633, 7.341], [-3.113, 3.622, 7.352], [0.008, 3.626, 7.364], [-1.56, 0.927, 7.367], [-1.562, 6.364, 7.37], [-4.721, 2.715, 7.948], [-3.147, 5.444, 7.996], [3.149, 5.45, 8.016], [0.011, 5.442, 8.018], [1.596, 2.71, 8.014], [0.014, 0.016, 8.02], [-1.548, 2.729, 8.052], [-4.689, 2.753, 9.8], [-3.108, 5.384, 9.886], [3.202, 5.497, 9.899], [1.555, 2.724, 9.897], [-0.042, 5.405, 9.928], [6.27, 5.442, 9.929], [-1.524, 2.734, 10.019], [-3.157, 3.593, 10.392], [-1.578, 6.347, 10.379], [3.167, 3.658, 10.462], [1.561, 6.38, 10.436], [-1.561, 0.914, 10.494], [-6.255, 3.607, 10.503], [0.077, 3.639, 10.513], [1.43, 6.581, 11.836], [3.01, 3.642, 11.892], [-6.04, 3.539, 11.953], [-2.273, 6.705, 12.09], [-3.571, 3.065, 12.216], [0.883, 3.697, 12.364], [-1.741, 0.932, 12.462], [-0.073, 7.049, 13.052], [-5.116, 4.882, 13.122], [2.121, 5.877, 13.48], [0.588, 1.263, 13.549], [-1.11, 3.238, 13.654], [5.728, 5.02, 13.717], [3.816, 4.193, 13.635], [0.136, 4.966, 13.711], [-2.847, 2.102, 13.774], [-3.197, 4.149, 13.792], [-1.82, 5.585, 14.204], [-4.773, 2.834, 14.303], [1.344, 3.566, 14.703], [-1.744, 0.836, 14.848], [-2.936, 6.944, 15.452], [-6.09, 4.242, 15.313], [-2.56, 3.276, 15.53], [0.599, 6.046, 15.4], [-0.976, 7.873, 15.409], [-4.112, 5.152, 15.371], [-3.742, 1.45, 15.466], [-0.573, 4.237, 15.392], [-0.164, 2.19, 15.971], [2.929, 4.877, 15.952], [-1.818, 5.52, 16.587], [-5.006, 2.816, 16.63], [-1.398, 3.472, 17.208], [1.717, 6.209, 17.175], [5.264, 5.306, 17.169], [2.123, 2.572, 17.112], [0.537, 4.4, 17.153], [-2.624, 1.638, 17.229], [-3.787, 6.222, 17.157], [-6.951, 3.508, 17.168], [-0.286, 6.883, 17.769], [-3.404, 4.163, 17.798], [-0.314, 2.062, 18.344], [2.846, 4.81, 18.323], [-7.778, 2.749, 18.96], [-4.644, 5.463, 18.895], [-1.083, 4.581, 18.916], [-4.263, 1.851, 18.957], [-5.846, 3.684, 18.928], [-2.648, 6.406, 18.91], [-2.317, 2.747, 18.953], [0.859, 5.506, 18.908], [1.253, 3.44, 19.474], [-1.892, 0.701, 19.551]]}}, {"contact_face": "(211)", "contact_strains_percent": [3.4, -5.1], "area_angstrom2": 51.4, "formula": "Al30B28Ga24N54Ni56", "electron_barrier_eV": 2.18, "hole_barrier_eV": 2.0, "interface_energy_J_per_m2": 2.41, "rough_electron_barrier_at_the_opposite_face_eV": 2.09, "k_mesh": [4, 4, 1], "largest_force_eV_per_angstrom": 0.117, "relaxation_settled": true, "thickest_mixed_layer_angstrom": 0.0, "contact_atoms": 84, "contact_atoms_over_3.6_angstrom_from_the_semiconductors": 60, "structure_from_the_learned_potential": {"lattice_angstrom": [[-6.291, 0.0, 0.0], [-1.573, -8.172, 0.0], [3.201, 2.945, 37.289]], "species": ["B", "B", "Ni", "Ni", "Ni", "Ni", "Ni", "Ni", "Ni", "Ni", "B", "B", "B", "B", "Ni", "Ni", "Ni", "Ni", "Ni", "Ni", "Ni", "B", "B", "Ni", "Al", "Al", "Al", "Al", "Al", "Al", "N", "N", "N", "N", "N", "N", "Ga", "Ga", "Ga", "Ga", "Ga", "Ga", "N", "N", "N", "N", "N", "N", "Al", "Al", "Al", "Al", "Al", "Al", "N", "N", "N", "N", "N", "N", "Ga", "Ga", "Ga", "Ga", "Ga", "Ga", "N", "N", "N", "N", "N", "N", "Al", "Al", "Al", "Al", "Al", "Al", "N", "N", "N", "N", "N", "N", "Ga", "Ga", "Ga", "Ga", "Ga", "Ga", "N", "N", "N", "N", "N", "N", "Al", "Al", "Al", "Al", "Al", "Al", "N", "N", "N", "N", "N", "N", "Ga", "Ga", "Ga", "Ga", "Ga", "Ga", "N", "N", "N", "N", "N", "N", "Al", "Al", "Al", "Al", "Al", "Al", "N", "N", "N", "N", "N", "N", "B", "B", "Ni", "Ni", "Ni", "Ni", "Ni", "Ni", "Ni", "Ni", "B", "B", "B", "B", "Ni", "Ni", "Ni", "Ni", "Ni", "Ni", "Ni", "Ni", "B", "B", "B", "B", "Ni", "Ni", "Ni", "Ni", "Ni", "Ni", "Ni", "Ni", "B", "B", "B", "B", "Ni", "Ni", "Ni", "Ni", "Ni", "Ni", "Ni", "Ni", "B", "B", "B", "B", "Ni", "Ni", "Ni", "Ni", "Ni", "Ni", "Ni", "Ni", "B", "B"], "cartesian_positions_angstrom": [[-5.349, -7.729, -15.311], [-4.548, -3.626, -15.289], [-1.5, -5.229, -15.129], [-0.711, -1.165, -15.088], [-5.262, -5.632, -14.848], [-3.443, -7.109, -14.822], [-4.502, -1.557, -14.759], [-2.632, -2.97, -14.742], [-7.225, -7.467, -14.612], [-6.435, -3.397, -14.568], [-3.353, -4.935, -14.302], [-2.571, -0.928, -14.22], [-2.091, -6.245, -13.268], [-1.278, -2.2, -13.174], [-5.335, -7.799, -13.139], [-4.534, -3.673, -13.117], [-6.492, -5.604, -12.854], [-1.291, -0.033, -12.75], [-5.692, -1.512, -12.672], [-2.09, -4.165, -12.694], [-3.952, -5.951, -12.675], [-7.241, -7.573, -12.64], [-6.43, -3.547, -12.6], [-3.078, -1.821, -12.392], [-4.694, -8.121, -10.605], [-4.763, -2.752, -10.579], [-1.552, -2.757, -10.521], [-6.283, -5.458, -10.472], [-6.278, -0.02, -10.467], [-3.146, -5.417, -10.456], [-3.152, -1.818, -10.042], [-3.13, -7.254, -9.91], [-6.305, -1.834, -9.897], [-4.726, -4.528, -9.884], [-6.271, -7.279, -9.887], [-1.57, -4.547, -9.869], [-6.28, -7.269, -7.925], [-3.144, -7.265, -7.926], [-6.292, -1.82, -7.922], [-4.72, -4.535, -7.917], [-3.149, -1.815, -7.961], [-1.573, -4.545, -7.9], [-1.584, -2.719, -7.29], [-3.138, -0.013, -7.29], [-4.711, -2.716, -7.288], [-7.86, -8.173, -7.281], [-3.151, -5.451, -7.271], [-6.287, -5.452, -7.27], [-6.288, -5.45, -5.371], [-4.714, -2.722, -5.378], [-3.142, -0.005, -5.38], [-3.146, -5.45, -5.372], [-1.576, -2.722, -5.379], [0.002, -0.0, -5.379], [-1.573, -4.54, -4.815], [-6.291, -1.818, -4.818], [-6.288, -7.268, -4.814], [-4.718, -4.538, -4.813], [-3.145, -1.816, -4.812], [-3.145, -7.267, -4.813], [-1.573, -4.54, -2.846], [-6.291, -1.816, -2.846], [-6.291, -7.264, -2.846], [-4.718, -4.54, -2.846], [-3.145, -1.816, -2.846], [-3.145, -7.264, -2.846], [-6.291, -5.448, -2.178], [-4.718, -2.724, -2.178], [-3.145, 0.0, -2.178], [-3.145, -5.448, -2.178], [-1.573, -2.724, -2.178], [0.0, 0.0, -2.178], [-6.291, -5.448, -0.286], [-4.718, -2.724, -0.286], [-3.145, 0.0, -0.286], [-3.145, -5.448, -0.286], [-1.573, -2.724, -0.286], [0.0, 0.0, -0.286], [-1.573, -4.54, 0.286], [-6.291, -1.816, 0.286], [-6.291, -7.264, 0.286], [-4.718, -4.54, 0.286], [-3.145, -1.816, 0.286], [-3.145, -7.264, 0.286], [-1.573, -4.54, 2.252], [-6.291, -1.816, 2.252], [-6.291, -7.264, 2.252], [-4.718, -4.54, 2.252], [-3.145, -1.816, 2.252], [-3.145, -7.264, 2.252], [-6.291, -5.448, 2.919], [-4.718, -2.724, 2.919], [-3.145, 0.0, 2.919], [-3.145, -5.448, 2.919], [-1.573, -2.724, 2.919], [0.0, 0.0, 2.919], [-6.289, -5.449, 4.81], [-4.72, -2.724, 4.809], [-3.144, 0.002, 4.812], [-3.141, -5.446, 4.804], [-1.575, -2.725, 4.806], [0.004, 0.001, 4.812], [-1.571, -4.541, 5.4], [-6.298, -1.82, 5.388], [-6.289, -7.259, 5.398], [-4.714, -4.543, 5.39], [-3.147, -1.82, 5.385], [-3.142, -7.257, 5.38], [-4.704, -4.537, 7.34], [-3.135, -7.254, 7.33], [-3.151, -1.827, 7.341], [-6.319, -1.825, 7.346], [-1.574, -4.531, 7.359], [-6.28, -7.256, 7.363], [-3.122, -0.007, 7.981], [-7.863, -8.172, 7.99], [-4.739, -2.727, 7.998], [-3.141, -5.447, 8.051], [-6.279, -5.417, 8.046], [-1.596, -2.733, 8.056], [-3.062, -0.052, 9.862], [-4.753, -2.664, 9.874], [-0.036, -0.034, 9.871], [-6.262, -5.359, 9.925], [-3.088, -5.487, 9.946], [-1.624, -2.721, 9.978], [-6.239, -7.278, 10.249], [-6.33, -1.817, 10.431], [-3.128, -7.286, 10.471], [-3.223, -1.812, 10.463], [-4.635, -4.487, 10.564], [-1.56, -4.557, 10.603], [-6.196, -7.114, 11.633], [-4.343, -4.173, 12.002], [-0.357, -1.664, 12.313], [-1.177, -5.73, 12.37], [-3.917, -1.931, 12.346], [-3.057, -7.518, 12.424], [-2.269, -3.622, 12.445], [-4.949, -6.083, 12.722], [-6.122, -3.909, 13.036], [-6.952, -8.003, 13.102], [-3.04, -5.505, 13.136], [-2.168, -1.408, 13.127], [-0.981, -2.624, 14.052], [-1.826, -6.697, 14.072], [-3.36, -0.149, 14.229], [-4.145, -4.209, 14.2], [-5.276, -1.93, 14.476], [-0.917, -0.534, 14.518], [-1.703, -4.606, 14.589], [-6.163, -6.05, 14.647], [-2.839, -2.379, 14.853], [-3.657, -6.461, 14.911], [-6.03, -3.958, 15.067], [-6.784, -8.084, 15.155], [-3.994, -1.127, 16.031], [-4.808, -5.192, 16.059], [-1.72, -6.814, 16.231], [-0.921, -2.711, 16.201], [-5.506, -7.222, 16.57], [-4.735, -3.11, 16.495], [-2.073, -0.443, 16.552], [-2.89, -4.527, 16.57], [-5.889, -0.87, 16.868], [-6.686, -4.94, 16.882], [-3.586, -6.539, 17.049], [-2.8, -2.441, 17.01], [-2.341, -7.8, 18.044], [-1.558, -3.701, 18.032], [-4.762, -5.304, 18.209], [-3.969, -1.212, 18.196], [-2.272, -5.714, 18.518], [-1.48, -1.629, 18.503], [-6.71, -7.119, 18.553], [-5.914, -3.027, 18.518], [-4.22, -7.53, 18.856], [-3.432, -3.436, 18.833], [-6.635, -5.044, 19.02], [-5.846, -0.953, 19.022], [-5.397, -6.293, 20.039], [-4.61, -2.197, 20.009], [-1.512, -3.797, 20.17], [-2.302, -7.876, 20.192], [-5.316, -4.206, 20.478], [-4.545, -0.121, 20.515], [-3.466, -5.633, 20.516], [-2.68, -1.518, 20.49], [-7.272, -6.025, 20.844], [-6.487, -1.933, 20.82], [-3.392, -3.494, 20.949], [-4.176, -7.59, 20.99]]}, "structure_relaxed_in_r2scan": {"lattice_angstrom": [[-6.291, 0.0, 0.0], [-1.573, -8.172, 0.0], [3.168, 2.956, 37.31]], "species": ["B", "B", "Ni", "Ni", "Ni", "Ni", "Ni", "Ni", "Ni", "Ni", "B", "B", "B", "B", "Ni", "Ni", "Ni", "Ni", "Ni", "Ni", "Ni", "B", "B", "Ni", "Al", "Al", "Al", "Al", "Al", "Al", "N", "N", "N", "N", "N", "N", "Ga", "Ga", "Ga", "Ga", "Ga", "Ga", "N", "N", "N", "N", "N", "N", "Al", "Al", "Al", "Al", "Al", "Al", "N", "N", "N", "N", "N", "N", "Ga", "Ga", "Ga", "Ga", "Ga", "Ga", "N", "N", "N", "N", "N", "N", "Al", "Al", "Al", "Al", "Al", "Al", "N", "N", "N", "N", "N", "N", "Ga", "Ga", "Ga", "Ga", "Ga", "Ga", "N", "N", "N", "N", "N", "N", "Al", "Al", "Al", "Al", "Al", "Al", "N", "N", "N", "N", "N", "N", "Ga", "Ga", "Ga", "Ga", "Ga", "Ga", "N", "N", "N", "N", "N", "N", "Al", "Al", "Al", "Al", "Al", "Al", "N", "N", "N", "N", "N", "N", "B", "B", "Ni", "Ni", "Ni", "Ni", "Ni", "Ni", "Ni", "Ni", "B", "B", "B", "B", "Ni", "Ni", "Ni", "Ni", "Ni", "Ni", "Ni", "Ni", "B", "B", "B", "B", "Ni", "Ni", "Ni", "Ni", "Ni", "Ni", "Ni", "Ni", "B", "B", "B", "B", "Ni", "Ni", "Ni", "Ni", "Ni", "Ni", "Ni", "Ni", "B", "B", "B", "B", "Ni", "Ni", "Ni", "Ni", "Ni", "Ni", "Ni", "Ni", "B", "B"], "cartesian_positions_angstrom": [[-5.319, -7.744, -15.325], [-4.529, -3.65, -15.297], [-1.471, -5.226, -15.129], [-0.685, -1.162, -15.112], [-5.243, -5.648, -14.847], [-3.403, -7.099, -14.835], [-4.486, -1.563, -14.78], [-2.605, -2.966, -14.772], [-7.195, -7.46, -14.619], [-6.424, -3.388, -14.558], [-3.334, -4.936, -14.318], [-2.554, -0.895, -14.28], [-2.072, -6.258, -13.282], [-1.244, -2.205, -13.19], [-5.324, -7.807, -13.153], [-4.511, -3.678, -13.148], [-6.471, -5.611, -12.858], [-1.264, -0.066, -12.778], [-5.659, -1.532, -12.69], [-2.068, -4.162, -12.735], [-3.924, -5.972, -12.689], [-7.229, -7.581, -12.64], [-6.403, -3.556, -12.583], [-3.058, -1.836, -12.5], [-4.708, -8.121, -10.616], [-4.748, -2.735, -10.571], [-1.571, -2.75, -10.522], [-6.285, -5.451, -10.488], [-6.295, -0.011, -10.468], [-3.153, -5.415, -10.472], [-3.154, -1.803, -9.985], [-3.144, -7.247, -9.9], [-6.311, -1.829, -9.897], [-4.729, -4.519, -9.883], [-6.284, -7.27, -9.888], [-1.574, -4.545, -9.868], [-6.29, -7.267, -7.94], [-3.155, -7.263, -7.939], [-6.298, -1.819, -7.938], [-4.727, -4.532, -7.931], [-3.153, -1.809, -7.976], [-1.581, -4.544, -7.917], [-1.589, -2.718, -7.282], [-3.148, -0.008, -7.279], [-4.717, -2.713, -7.281], [-7.869, -8.172, -7.277], [-3.158, -5.449, -7.265], [-6.294, -5.449, -7.265], [-6.294, -5.448, -5.378], [-4.719, -2.719, -5.385], [-3.148, -0.003, -5.385], [-3.151, -5.448, -5.378], [-1.58, -2.72, -5.385], [-0.004, 0.001, -5.385], [-1.577, -4.536, -4.806], [-6.295, -1.815, -4.808], [-6.293, -7.264, -4.806], [-4.722, -4.535, -4.804], [-3.149, -1.814, -4.803], [-3.15, -7.263, -4.805], [-1.573, -4.54, -2.846], [-6.291, -1.816, -2.846], [-6.291, -7.264, -2.846], [-4.718, -4.54, -2.846], [-3.145, -1.816, -2.846], [-3.145, -7.264, -2.846], [-6.291, -5.448, -2.178], [-4.718, -2.724, -2.178], [-3.145, 0.0, -2.178], [-3.145, -5.448, -2.178], [-1.573, -2.724, -2.178], [0.0, 0.0, -2.178], [-6.291, -5.448, -0.286], [-4.718, -2.724, -0.286], [-3.145, 0.0, -0.286], [-3.145, -5.448, -0.286], [-1.573, -2.724, -0.286], [0.0, 0.0, -0.286], [-1.573, -4.54, 0.286], [-6.291, -1.816, 0.286], [-6.291, -7.264, 0.286], [-4.718, -4.54, 0.286], [-3.145, -1.816, 0.286], [-3.145, -7.264, 0.286], [-1.573, -4.54, 2.252], [-6.291, -1.816, 2.252], [-6.291, -7.264, 2.252], [-4.718, -4.54, 2.252], [-3.145, -1.816, 2.252], [-3.145, -7.264, 2.252], [-6.291, -5.448, 2.919], [-4.718, -2.724, 2.919], [-3.145, 0.0, 2.919], [-3.145, -5.448, 2.919], [-1.573, -2.724, 2.919], [0.0, 0.0, 2.919], [-6.283, -5.45, 4.815], [-4.714, -2.725, 4.813], [-3.139, -0.001, 4.816], [-3.135, -5.449, 4.809], [-1.568, -2.727, 4.811], [0.009, -0.002, 4.816], [-1.564, -4.541, 5.392], [-6.289, -1.82, 5.384], [-6.282, -7.261, 5.389], [-4.706, -4.543, 5.38], [-3.14, -1.822, 5.381], [-3.136, -7.261, 5.374], [-4.686, -4.542, 7.336], [-3.124, -7.263, 7.332], [-3.136, -1.834, 7.345], [-6.299, -1.831, 7.35], [-1.558, -4.537, 7.358], [-6.269, -7.264, 7.358], [-3.114, -0.014, 7.968], [-7.85, -8.179, 7.978], [-4.719, -2.735, 7.996], [-3.126, -5.455, 8.028], [-6.258, -5.428, 8.012], [-1.576, -2.737, 8.043], [-3.054, -0.051, 9.859], [-4.725, -2.68, 9.888], [-0.026, -0.045, 9.875], [-6.247, -5.368, 9.898], [-3.068, -5.494, 9.938], [-1.588, -2.742, 9.978], [-6.234, -7.271, 10.237], [-6.296, -1.824, 10.44], [-3.121, -7.298, 10.451], [-3.186, -1.818, 10.447], [-4.618, -4.494, 10.526], [-1.533, -4.572, 10.535], [-6.25, -7.114, 11.626], [-4.462, -4.419, 12.001], [-0.37, -1.67, 12.336], [-1.26, -5.7, 12.343], [-3.806, -1.612, 12.301], [-3.074, -7.505, 12.441], [-2.386, -3.53, 12.535], [-5.012, -6.17, 12.789], [-6.176, -3.945, 13.048], [-6.953, -7.958, 13.128], [-3.114, -5.459, 13.115], [-2.134, -1.38, 13.215], [-0.982, -2.608, 14.088], [-1.871, -6.654, 14.07], [-3.372, -0.154, 14.312], [-4.208, -4.209, 14.228], [-5.276, -1.922, 14.459], [-0.894, -0.491, 14.554], [-1.755, -4.617, 14.592], [-6.206, -6.034, 14.694], [-2.85, -2.386, 14.892], [-3.672, -6.439, 14.934], [-6.073, -3.933, 15.081], [-6.795, -8.09, 15.195], [-4.013, -1.144, 16.068], [-4.829, -5.188, 16.082], [-1.737, -6.808, 16.249], [-0.932, -2.698, 16.23], [-5.519, -7.217, 16.588], [-4.752, -3.1, 16.508], [-2.084, -0.435, 16.576], [-2.906, -4.514, 16.594], [-5.901, -0.861, 16.894], [-6.701, -4.926, 16.901], [-3.598, -6.521, 17.072], [-2.809, -2.431, 17.046], [-2.356, -7.8, 18.061], [-1.573, -3.699, 18.05], [-4.778, -5.299, 18.222], [-3.983, -1.209, 18.212], [-2.288, -5.716, 18.529], [-1.489, -1.62, 18.525], [-6.723, -7.098, 18.57], [-5.928, -3.019, 18.535], [-4.233, -7.522, 18.875], [-3.44, -3.432, 18.858], [-6.65, -5.02, 19.034], [-5.854, -0.937, 19.044], [-5.41, -6.286, 20.039], [-4.624, -2.195, 20.017], [-1.52, -3.792, 20.191], [-2.316, -7.879, 20.213], [-5.326, -4.197, 20.484], [-4.548, -0.113, 20.511], [-3.48, -5.612, 20.532], [-2.695, -1.51, 20.523], [-7.283, -6.025, 20.847], [-6.494, -1.933, 20.839], [-3.399, -3.478, 20.964], [-4.183, -7.577, 21.004]]}}], "notes_on_the_results": {"notes": ["the search could add or remove atoms at the chemical potentials given, as if from a reservoir, and the interface energy includes what that gained; had the two crystals been their only source, with pure elements left over or the alloy's proportions shifted, the same cells would give 2.53 J/m², or less if those elements reacted in turn"]}, "run_times": ["structure search with the learned potential PET-MAD, 5 runs (192 to 216 atoms): 789 to 1,356 s each on 16 vCPUs (AMD EPYC, Intel Xeon).", "r²SCAN relaxation in our DFT code, 4 runs (192 to 216 atoms): 233 to 361 s each on 16 vCPUs (AMD EPYC, Intel Xeon).", "r²SCAN single point in our DFT code (208 atoms): 2,076 s on 16 vCPUs (AMD EPYC).", "r²SCAN single point in our DFT code, 3 runs (192 to 216 atoms): 183 to 256 s each on 16 vCPUs (AMD EPYC)."]}